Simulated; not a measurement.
{"material": "Fm-3m NdSb(100) on Fm-3m CoSi₂(111)", "family": "joints between two conductors", "design": {"substrate": "CoSi2", "film": "NdSb", "fit": 1}, "method": "One abrupt interface between two stoichiometric slabs in vacuum, at 0 K, with the film strained to the substrate. Indices are on the axes of each space group's standard setting. Each crystal was relaxed beforehand in r²SCAN+rVV10 in VASP. The learned potential PET-MAD ranked its faces and endings, and with D3 chose the arrangement, and but for magnetic metals and some other magnets set the film's thinning and inner displacements and each slab's far face, which DFT holds as they are. r²SCAN+rVV10 in our DFT code (PAW, 480 eV, dipole correction) relaxed up to 6 Å on each side of the interface, and the same atoms of each slab alone, for up to three pairs of endings. The values are those of the pair with the highest work of separation less the cost of its two cuts, which is the potential's less what the bare slabs gain in DFT.", "check_against_measurements": {"summary": "The works were compared with published values for 30 pairs. The 6 pairs of solid elements, whose values rest on estimated surface energies, were 0.27 J/m² off (root mean square), but the 24 of a metal on a carbide, nitride or boride, mostly measured as liquid drops and then raised by 28% (the median by which the solid metals' calculated surface energies exceed their liquids' measured surface tensions), were 1.3 J/m² too high on average, and their differences hardly beat predicting none (1.15 against 1.26 J/m²). The work functions of 41 faces, nearly all of elements, were 0.31 eV off, and 0.11 eV too low on average. Works between other compounds, and the distance, are unchecked. About a fifth of the library was added after this comparison: most of its magnets, ordered alloys and semimetals, every crystal of over 24 atoms, and those with Pr, Nd or a noble gas.", "properties": {"work of separation": {"bar": "missed, with an error in a change of 1.18 J/m², against a bar of 0.45 and 1.44 for predicting no change", "least_change_taken_as_resolved": "1.45 J/m²"}, "contact potential": {"bar": "missed, with an error in a change of 0.41 eV, against a bar of 0.30 and 0.82 for predicting no change", "least_change_taken_as_resolved": "0.45 eV"}}}, "warnings": ["The 4f electrons of Nd are held in the core, as for a trivalent atom, by pslibrary's PAW files with an added f projector that was set by agreement with VASP.", "Nothing tests how far the two crystals would react in time, or whether this interface could be grown. Other faces, endings or oxygen contents can give very different values."], "caution": "Some of these results are doubtful; see the notes after them.", "substrate": {"formula": "CoSi2", "space_group": "Fm-3m", "lattice_lengths_A": [5.308, 5.308, 5.308], "face": "(111)", "cells_in_the_ending": 1, "outer_planes_before_relaxing": "Si, Co at 0.8 Å, Si at 1.5 Å", "on_the_relaxed_bare_face": "each element's outermost atom lies at a depth of 0.0 Å for Si and 0.6 Å for Co", "bare_work_function_eV": 5.22}, "film": {"formula": "NdSb", "space_group": "Fm-3m", "lattice_lengths_A": [6.386, 6.386, 6.386], "face": "(100)", "cells_in_the_ending": 1, "outer_planes_before_relaxing": "NdSb, NdSb at 3.2 Å", "on_the_relaxed_bare_face": "each element's outermost atom lies at a depth of 0.0 Å for Sb and 0.2 Å for Nd", "note": "The lattice lengths are the unstrained crystal's, and the bare levels the strained film's.", "bare_work_function_eV": 3.98}, "fit": "3 cells of NdSb(100) on 5 of CoSi₂(111), with [001] along [1-21], in 61.0 Å² and 84 atoms; the film is strained by +1.8% and −2.1% in the plane and +0.3% along its normal", "values": {"work_of_separation_J_per_m2": 1.57, "shortest_distance_across_A": 2.73, "contact_potential_eV": -1.24}, "standard_errors": {}, "definitions": {"work_of_separation_J_per_m2": "The energy to part the interface into two relaxed slabs, with the film still strained.", "shortest_distance_across_A": "The shortest distance between an atom of the substrate and one of the film.", "contact_potential_eV": "The film's work function less the substrate's, on the bare faces that join."}, "search": ["the learned potential PET-MAD, with D3's dispersion, relaxed 32 placings, and has a work of separation of 1.55 J/m² for this one", "CoSi₂ ends, before relaxing and in one cell of its face, in Si, Co at 0.8 Å, Si at 1.5 Å", "NdSb ends, before relaxing and in one cell of its face, in NdSb, NdSb at 3.2 Å", "the potential has no spin, and was given La in place of Nd"], "other_endings": [], "bonding": "shortest distance across 2.73 Å (Sb–Co, the film's atom first); contacts within 1.17 times their covalent radii and 0.7 Å of both atoms' shortest: Sb–Co 3.3 per nm² at 2.73–2.74 Å, Sb–Si 4.9 per nm² at 2.74–2.79 Å, Nd–Si 11.5 per nm² at 2.97–3.27 Å, Nd–Co 4.9 per nm² at 3.01–3.31 Å", "structure": {"cell_A": [[0.0, 6.501, 0.0], [-9.383, -3.25, 0.0], [0.0, 0.0, 35.84]], "symbols": "Si Co Si Si Co Si Si Co Si Si Co Si Si Co Si Si Co Si Si Co Si Si Co Si Si Co Si Si Co Si Si Co Si Si Co Si Si Co Si Si Co Si Si Co Si Si Co Si Si Co Si Si Co Si Si Co Si Si Co Si Nd Sb Nd Sb Nd Sb Nd Sb Nd Sb Nd Sb Nd Sb Nd Sb Nd Sb Nd Sb Nd Sb Nd Sb", "substrate_atoms": 60, "positions_from_the_learned_potential_A": [[-7.51, 2.17, 6.62], [-7.51, -0.0, 7.24], [-5.63, 1.08, 8.02], [-7.51, 0.0, 9.54], [-5.64, 1.08, 10.31], [-7.51, 2.17, 11.08], [-5.63, 1.07, 12.6], [-7.48, 2.15, 13.4], [-7.5, 0.0, 14.18], [-7.48, 2.15, 15.65], [-7.48, 0.06, 16.6], [-5.55, 1.12, 16.98], [-3.76, 2.17, 6.62], [-3.76, -0.0, 7.24], [-1.88, 1.08, 8.02], [-3.76, 0.0, 9.54], [-1.88, 1.08, 10.31], [-3.76, 2.17, 11.08], [-1.88, 1.1, 12.6], [-3.78, 2.18, 13.38], [-3.76, -0.0, 14.07], [-3.77, 2.17, 15.64], [-3.78, -0.04, 16.32], [-1.88, 0.98, 17.06], [-5.64, -1.08, 6.62], [-5.63, 3.25, 7.24], [-3.76, 4.33, 8.02], [-5.63, 3.25, 9.54], [-3.76, 4.33, 10.31], [-5.63, -1.08, 11.08], [-3.77, 4.34, 12.6], [-5.66, -1.1, 13.4], [-5.64, 3.26, 14.18], [-5.66, -1.1, 15.65], [-5.66, 3.31, 16.6], [-3.65, 4.32, 17.03], [-0.01, 2.17, 6.62], [-0.0, 6.5, 7.24], [-7.51, -2.17, 8.02], [-0.0, 0.0, 9.54], [-7.51, -2.17, 10.31], [-0.0, 2.17, 11.08], [-7.51, -2.18, 12.6], [-9.37, -1.07, 13.38], [-0.0, 6.5, 14.07], [-9.37, -1.08, 15.64], [-9.36, 3.21, 16.32], [-7.59, -2.13, 16.98], [-1.88, 5.42, 6.62], [-1.88, 3.25, 7.24], [-0.0, 4.33, 8.02], [-1.88, 3.25, 9.54], [-0.01, 4.33, 10.31], [-1.88, 5.42, 11.08], [-9.37, 1.09, 12.6], [-1.88, 5.42, 13.34], [-1.88, 3.24, 14.1], [-1.88, 5.38, 15.6], [-1.88, 3.15, 16.42], [-0.11, 4.32, 17.03], [-1.88, -0.39, 29.04], [-1.88, 2.86, 29.22], [-1.89, 2.85, 25.89], [-1.89, -0.39, 25.87], [-1.88, -0.33, 22.67], [-1.88, 2.93, 22.69], [-1.88, 3.06, 19.48], [-1.88, -0.14, 19.52], [-8.14, -0.39, 29.04], [-8.14, 2.86, 29.22], [-8.14, 2.85, 25.89], [-8.14, -0.39, 25.87], [-8.13, -0.41, 22.6], [-8.14, 2.84, 22.6], [-8.14, 2.64, 19.33], [-8.13, -0.57, 19.17], [-5.01, 2.86, 29.04], [-5.01, -0.39, 29.22], [-5.01, -0.4, 25.89], [-5.01, 2.86, 25.87], [-5.02, 2.84, 22.6], [-5.02, -0.41, 22.6], [-5.01, -0.61, 19.32], [-5.01, 2.68, 19.17]], "relaxed_positions_A": [[-7.51, 2.17, 6.62], [-7.51, -0.0, 7.24], [-5.63, 1.08, 8.02], [-7.51, 0.0, 9.54], [-5.64, 1.08, 10.31], [-7.51, 2.17, 11.08], [-5.63, 1.06, 12.6], [-7.48, 2.15, 13.41], [-7.51, -0.0, 14.19], [-7.47, 2.14, 15.67], [-7.48, 0.05, 16.64], [-5.54, 1.1, 17.0], [-3.76, 2.17, 6.62], [-3.76, -0.0, 7.24], [-1.88, 1.08, 8.02], [-3.76, 0.0, 9.54], [-1.88, 1.08, 10.31], [-3.76, 2.17, 11.08], [-1.88, 1.09, 12.61], [-3.78, 2.17, 13.38], [-3.75, -0.01, 14.07], [-3.76, 2.16, 15.65], [-3.78, -0.05, 16.33], [-1.87, 0.97, 17.05], [-5.64, -1.08, 6.62], [-5.63, 3.25, 7.24], [-3.76, 4.33, 8.02], [-5.63, 3.25, 9.54], [-3.76, 4.33, 10.31], [-5.63, -1.08, 11.08], [-3.77, 4.33, 12.61], [-5.66, -1.1, 13.41], [-5.63, 3.25, 14.19], [-5.66, -1.11, 15.67], [-5.66, 3.3, 16.64], [-3.65, 4.33, 17.05], [-0.01, 2.17, 6.62], [-0.0, 6.5, 7.24], [-7.51, -2.17, 8.02], [-0.0, 0.0, 9.54], [-7.51, -2.17, 10.31], [-0.0, 2.17, 11.08], [-7.5, -2.19, 12.61], [-9.36, -1.08, 13.39], [-0.0, 6.49, 14.08], [-9.38, -1.09, 15.65], [-9.36, 3.2, 16.33], [-7.59, -2.15, 17.0], [-1.88, 5.42, 6.62], [-1.88, 3.25, 7.24], [-0.0, 4.33, 8.02], [-1.88, 3.25, 9.54], [-0.01, 4.33, 10.31], [-1.88, 5.42, 11.08], [-9.36, 1.08, 12.61], [-1.88, 5.4, 13.34], [-1.88, 3.23, 14.12], [-1.88, 5.38, 15.6], [-1.88, 3.16, 16.46], [-0.1, 4.32, 17.04], [-1.88, -0.34, 28.9], [-1.88, 2.91, 29.07], [-1.88, 2.91, 25.75], [-1.88, -0.34, 25.73], [-1.88, -0.31, 22.6], [-1.88, 2.95, 22.59], [-1.88, 3.04, 19.47], [-1.89, -0.22, 19.53], [-8.13, -0.34, 28.9], [-8.13, 2.91, 29.07], [-8.14, 2.91, 25.75], [-8.14, -0.34, 25.73], [-8.12, -0.37, 22.56], [-8.13, 2.88, 22.56], [-8.15, 2.65, 19.36], [-8.13, -0.56, 19.23], [-5.01, 2.91, 28.9], [-5.01, -0.34, 29.07], [-5.01, -0.34, 25.75], [-5.01, 2.91, 25.73], [-5.03, 2.88, 22.55], [-5.02, -0.37, 22.56], [-5.0, -0.61, 19.35], [-5.03, 2.68, 19.23]], "largest_force_eV_per_A": 0.013}, "notes_on_the_results": {"warnings": ["NdSb has few states at its Fermi level, which its faces, strain or doping can therefore move, and it's calculated without spin–orbit coupling."]}, "run_times": ["structure search with the learned potential PET-MAD and D3 (84 atoms): 175 s on 16 vCPUs (AMD EPYC).", "r²SCAN+rVV10 relaxation of a slab in our DFT code, 3 runs (24 to 84 atoms): 42 to 290 s each on 16 vCPUs (AMD EPYC, Intel Xeon).", "r²SCAN+rVV10 single point of a slab in our DFT code, 3 runs (24 to 84 atoms): 93 to 304 s each on 16 vCPUs (AMD EPYC)."]}